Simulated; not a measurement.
{"formula": "LaHfNi10", "space_group": "Pmmm", "property": "plasma frequency and Fermi velocity", "method": {"name": "r²SCAN", "program": "The DFT code and BoltzTraP2 26.3.1", "known_error": "In our tests on 28 metals, its plasma frequencies missed the measured ones by 13% in the median and were mostly too high, most of all in the magnets Fe and FeSn, at 1.7 and 2.6 times the measured."}, "notes": ["BoltzTraP2 interpolated the bands from 1440 irreducible k-points. The sums over the Fermi surface are at 300 K, without spin–orbit coupling. The plasma frequency is Drude's, unscreened. All electrons are taken to have one mean free path λ, which isn't calculated. Correlations that make electrons heavier are left out.", "These are the figures of the magnetic order that is given, and can change much with that order.", "The remaining notes are on the crystal's structure and ground state.", "r²SCAN can give a metal moments that are too large, or that the real one lacks, and can choose the wrong order."], "structure": {"cell": {"a": 3.924, "b": 4.803, "c": 8.388}, "sites": [["La", "1a", 0, 0, 0], ["Hf", "1g", 0, 0.5, 0.5], ["Ni", "1d", 0.5, 0, 0.5], ["Ni", "1f", 0.5, 0.5, 0], ["Ni", "2q", 0, 0, 0.3436], ["Ni", "2r", 0, 0.5, 0.1827], ["Ni", "4v", 0.5, 0.2578, 0.2637]], "relaxed_in": "r²SCAN", "starting_structure": "a calculated one, made by putting other elements into a structure from the Materials Project or the Crystallography Open Database and relaxing it with the learned potential PET-OMat"}, "values": {"plasma_frequency_eV": 3.47, "rms_fermi_velocity_1e5_m_per_s": 2.95, "resistivity_times_mean_free_path_1e-16_ohm_m2": 14.0, "lowest_plasma_frequency_eV": 2.83, "highest_plasma_frequency_eV": 3.93, "resistivity_times_mean_free_path_along_best_axis_1e-16_ohm_m2": 11.0, "resistivity_times_mean_free_path_along_worst_axis_1e-16_ohm_m2": 20.6, "spin_polarisation_of_current_percent": 11}, "ground_state": {"method": "r²SCAN", "program": "dft", "energy_above_hull_meV_per_atom": 38, "magnetic_order": "ferromagnetic"}, "notes_on_the_results": {"notes": ["The plasma frequency is 3.93 eV along a, 3.57 along b and 2.83 along c, with a root mean square of 3.47.", "The resistivity times λ is 11.0 × 10⁻¹⁶ Ω m² along a, 13.3 along b and 20.6 along c, with a harmonic mean of 14.0.", "The mean plasma frequency is 2.58 eV for the majority spin and 2.32 eV for the minority spin, which add in squares. In these sums the two spins have 0.18 and 0.52 states per eV and atom, with root-mean-square velocities of 4.38 and 2.28 × 10⁵ m/s. With one relaxation time, the current's spin polarisation is 11%, in favour of the majority spin."]}, "run_times": {"this_property": ["r²SCAN single point with band energies, 11 runs (12 atoms, 550 k-points, spin-polarised): from 15 s (bands at 92 k-points) to 99 s (bands at 320 k-points) on 16 vCPUs, summing to 9.3 min.", "BoltzTraP2, band interpolation and Boltzmann transport, 4 runs (12 atoms, 23 bands): from 5 s (92 irreducible k-points) to 15 s (1,440 irreducible k-points) on 4 vCPUs (AMD EPYC), summing to 33 s.", "Together these used 2.5 vCPU-hours."]}}